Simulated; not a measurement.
{"formula": "Sr3SnAs4", "space_group": "Pnma", "property": "point defect", "of": {"defect": "As vacancy", "site": ["As", "4c", 0.1849, 0.25, 0.7879]}, "method": {"name": "HSE06 supercell at one k-point, with the atoms held where r²SCAN+rVV10 left them after a search in PBEsol, and corrected for its size", "program": "VASP 6.6.1, with our DFT code for the band gap and the permittivities, and pydefect 0.10.1 for the correction"}, "notes": ["Charges from +3 to −1 were calculated, in a supercell of 64 atoms whose images lie 13.1 Å apart. There, at one mean-value k-point, away from Γ, VASP relaxed 14 defect structures with PBEsol, and then, with r²SCAN+rVV10, the best at each charge that the defect held. A relaxation stops, often at its first step in the second functional, once it is predicted to gain under 4 meV more in the first or 8 meV in the second, and that gain is counted. One that runs out of steps may have up to 50 meV left. The size correction (after Kumagai and Oba) uses a static permittivity of 19 to 29 by axis. Of three sites it is on the one that is lowest at a charge of +1, by 0.39 and 0.53 eV in PBEsol. Its other charges were started only there, and on another site its levels may differ.", "VASP then ran HSE06 on three of the defect's structures and on the perfect cell, with the atoms held. Those are the states that were stable in r²SCAN or might become so, and the hybrid hasn't tested any other charge. The valence-band top is the perfect cell's highest level, moved by r²SCAN's step from its k-point to the true top, and the gap of 1.1 eV is HSE06's by our DFT code. These values leave out spin–orbit coupling, which hardly changes the ground state's gap."], "caution": "Some of these results are doubtful; see the notes after them.", "structure": {"cell": {"a": 8.546, "b": 10.811, "c": 9.982}, "sites": [["Sr", "4c", 0.156, 0.25, 0.0903], ["Sr", "8d", 0.0514, 0.5536, 0.3102], ["Sn", "4c", 0.265, 0.25, 0.5425], ["As", "4c", 0.0205, 0.25, 0.3897], ["As", "4c", 0.1849, 0.25, 0.7879], ["As", "8d", 0.1304, 0.5327, 0.9603]], "relaxed_in": "r²SCAN+rVV10", "starting_structure": "a calculated one from the Alexandria database"}, "values": {"host_band_gap_eV": 1.15}, "ground_state": {"method": "r²SCAN+rVV10", "program": "our DFT code", "energy_above_hull_meV_per_atom": 83, "magnetic_order": "none"}, "notes_on_the_results": {"notes": ["A carrier is widely spread in the hybrid. In so small a cell its exchange with itself and the size correction then make its level too deep, so that isn't settled.", "As the Fermi level rises through the gap, the defect's charge seems to go from +1 to −1. (+1/−1) isn't settled, and came out 0.96 eV above the valence-band top and 0.18 eV below the conduction-band bottom. It takes more than one electron at once (negative U), and there the charge 0 lies 0.17 eV higher by a hydrogen-like estimate.", "Counting from the valence-band top, the study from r²SCAN+rVV10's energies, in the same gap, has (+1/−1) at 0.98 eV.", "At a charge of +1, its nearest Sn (at first 2.54 Å away) moves about 0.5 Å inwards, and its 3 nearest Sr (at first 3.03 to 3.09 Å away) move about 0.05 Å outwards. At a charge of −1, its nearest Sn (at first 2.54 Å away) moves about 0.45 Å inwards, and its 3 nearest Sr (at first 3.03 to 3.09 Å away) move about 0.05 Å outwards.", "At a charge of −1 a carrier has a wide orbital, which in so small a cell gains up to 0.07 eV too much by exchange with itself, so it may be bound that much less.", "The study in r²SCAN has these doubts, which the hybrid hasn't tested. A separate search, for the crystal's doping limits, found this defect lower, with a formation energy at the valence-band top of 1.22 eV at a charge of −1 and 3.75 eV at −3, though perhaps on another site. So a stable charge or a level may be missing or wrong here.", "The remaining notes are on the crystal's structure and ground state.", "At its size, the gap in r²SCAN+rVV10 is typically 20 to 40% too narrow, by our tests, and can be under half the real one."], "on_the_method": {"known_error": "This sort of defect wasn't checked systematically, but donors' levels deeper than 0.1 eV were 0.3 eV from measured ones on average, and anion vacancies' 0.5 eV."}}, "run_times": {"this_property": ["Our DFT code, r²SCAN single point, 2 runs (32 atoms): 9 s (54 k-points) and 12 s (3×3×3 k-mesh) on 16 vCPUs (AMD EPYC).", "Our DFT code, r²SCAN single point with band energies, 4 runs (32 atoms, 36 k-points): from 17 s (bands at 4 k-points) to 43 s (bands at 22 k-points) on 16 vCPUs, summing to 2.0 min.", "Our DFT code, HSE06 single point with band energies (32 atoms, 8 k-points, bands at 5 k-points): 3.9 min on 32 vCPUs (AMD EPYC).", "Our DFT code, r²SCAN DFPT Γ-point phonons, permittivity and Born charges with their ground state (32 atoms, 36 k-points, 288-point k-mesh for the density and further k-points of its own for the field's response): 19 min on 32 vCPUs (Intel Xeon).", "pydefect, finite-size charge corrections, 19 runs: 2 to 3 s each on 4 vCPUs, summing to 41 s.", "Its runs, timed or not, include those on the perfect crystal, and the semilocal search for the defect's structures."]}}